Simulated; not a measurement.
{"formula": "LaRhO3", "space_group": "Pnma", "property": "the gap and the moments in HISS, a hybrid with two range separations", "method": {"name": "a middle-range hybrid, starting from the crystal as relaxed in r²SCAN", "program": "dft", "run_in": "HISS", "in_general": "HISS has exact exchange only at middle range (Lucero et al., 2012). Spin–orbit coupling and zero-point motion are left out. Allowing for those, in our tests it usually beat HSE06 in main-group semiconductors above 1.5 eV (tetrahedral ones mostly within 0.3), copper and silver halides, and wide-gap ionic crystals, though there it stays too narrow. Narrower gaps were too wide, and transition-metal oxides' by up to 3 eV. The DFT code gives the levels and the moments, and our own scripts find the band edges among them.", "caveats": ["The authors of HISS fitted its three parameters partly to the band gaps of a small set of solids, and this crystal may have been among them."]}, "notes": ["The DFT code calculated the crystal as relaxed in r²SCAN, with no atom moved, in HISS, which has exact exchange only at middle range, on PBE: at most 36%, where two electrons are 0.8 Å apart, and none where they meet or are far apart."], "values": {"band_gap_by_HISS_in_eV": 3.12, "excess_of_the_least_direct_gap_over_the_band_gap_by_HISS_in_eV": 0}, "structure": {"cell": {"a": 5.751, "b": 7.904, "c": 5.516}, "sites": [["La", "4c", 0.0616, 0.25, 0.4843], ["Rh", "4a", 0, 0, 0], ["O", "4c", 0.4759, 0.25, 0.5966], ["O", "8d", 0.2004, 0.5493, 0.6951]], "relaxed_in": "r²SCAN", "starting_structure": "a measured one from the Crystallography Open Database"}, "notes_on_the_results": {"notes": ["Band gap (HISS): 3.12 eV, direct, at Γ. r²SCAN's own gap is 0.84 eV, and direct."]}, "run_times": {"this_calculation": ["HISS single point with band energies (20 atoms, 64 k-points, bands at 1 k-point): 3.0 min on 16 vCPUs (AMD EPYC)."]}}